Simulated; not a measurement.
{"formula": "Pd3Ag2Au4", "space_group": "C2/m", "property": "plasma frequency and Fermi velocity", "method": {"name": "r²SCAN", "program": "The DFT code and BoltzTraP2 26.3.1", "known_error": "In our tests on 28 metals, its plasma frequencies missed the measured ones by 13% in the median and were mostly too high, most of all in the magnets Fe and FeSn, at 1.7 and 2.6 times the measured."}, "notes": ["BoltzTraP2 interpolated the bands from 8890 irreducible k-points. The sums over the Fermi surface are at 300 K, without spin–orbit coupling. The plasma frequency is Drude's, unscreened. All electrons are taken to have one mean free path λ, which isn't calculated. Correlations that make electrons heavier are left out."], "structure": {"cell": {"a": 9.001, "b": 4.063, "c": 8.557, "beta": 108.21}, "sites": [["Pd", "2a", 0, 0, 0], ["Pd", "4i", 0.3354, 0, 0.4451], ["Ag", "4i", 0.3305, 0, 0.7744], ["Au", "4i", 0.0044, 0, 0.3362], ["Au", "4i", 0.3347, 0, 0.1111]], "relaxed_in": "r²SCAN", "starting_structure": "a calculated one from the Alexandria database"}, "values": {"plasma_frequency_eV": 5.7, "rms_fermi_velocity_1e5_m_per_s": 8.44, "resistivity_times_mean_free_path_1e-16_ohm_m2": 13.5, "lowest_plasma_frequency_eV": 5.23, "highest_plasma_frequency_eV": 6.15, "resistivity_times_mean_free_path_along_best_axis_1e-16_ohm_m2": 12.5, "resistivity_times_mean_free_path_along_worst_axis_1e-16_ohm_m2": 15.2}, "ground_state": {"method": "r²SCAN", "program": "dft", "energy_above_hull_meV_per_atom": 3, "magnetic_order": "none"}, "notes_on_the_results": {"notes": ["The plasma frequency is 6.15 eV at 5° from c, 5.67 at 5° from the normal to the bc plane and 5.23 along b, with a root mean square of 5.70. On their own k-mesh, these sums have 0.29 states per eV and atom at the Fermi level.", "The resistivity times λ is 12.5 × 10⁻¹⁶ Ω m² at 5° from c, 13.0 at 5° from the normal to the bc plane and 15.2 along b, with a harmonic mean of 13.5."]}, "run_times": {"this_property": ["r²SCAN single point with band energies, 20 runs (9 atoms, 300 k-points): from 11 s (bands at 163 k-points) to 28 s (bands at 988 k-points) on 16 vCPUs (AMD EPYC), summing to 7.1 min.", "BoltzTraP2, band interpolation and Boltzmann transport, 4 runs (9 atoms, 5 bands): from 14 s (404 irreducible k-points) to 65 s (2,896 irreducible k-points) on 4 vCPUs (AMD EPYC), summing to 1.9 min.", "BoltzTraP2, band interpolation and Boltzmann transport (9 atoms, 5 bands, 8,890 irreducible k-points): 4.2 min on 32 vCPUs (AMD EPYC).", "Together these used 4.3 vCPU-hours."]}}